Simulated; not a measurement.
{"step": "C2* → 2 C*", "face": "hexagonal MoSi₂(10-11)", "about": "Part of a network of reactions for the thermal atomic layer deposition of MoSi2 on itself. The slab was cut from the crystal at rev-vdW-DF2's lattice (a = 4.612, c = 6.600 Å), and is 6.8 Å thick, with its lowest 45% of atoms held and Si outermost. In rev-vdW-DF2 it had the lowest surface energy, by only 0.7%, of 24 endings of 6 low-index faces that aren't polar, each in its smallest cell, at chemical potentials midway between those of the film's equilibria with its two neighbouring solids. In rev-vdW-DF2's tests of this slab with Cl, CO and an adatom, a finer k-mesh than the energies' moved an energy of adsorption by up to 0.02 eV (1.5%), a wider cell (where the site was the same) by 0.02 eV (1.3%), and more held layers by 0.03 eV (2.0%), where the percentages are of those energies' mean size. The solid MoSi2 of a cycle's reactions is the usual form, against which this one's static energy is +0.028 eV an atom in rev-vdW-DF2. The film is taken to be this form of the crystal, though it may grow in another, or be amorphous.", "method": "Plane-wave PAW DFT in our DFT code. rev-vdW-DF2 made the structures and vibrations, from starts that learned potentials proposed, and r²SCAN+rVV10, optB88-vdW and RPBE are single points on those structures. optB88-vdW is close kin to rev-vdW-DF2, so their agreement shows little, and RPBE has no dispersion, so it binds large fragments too weakly. A star marks what is adsorbed. Each fragment is alone in its cell on a clean face, where a film that grows is crowded and rough. Energies are electronic, with no zero-point energy unless they say so. The slab is Mo18Si42, with its lowest 27 atoms held, in a cell of 1.07 nm² by 20 Å, with a dipole correction. Its k-mesh is 2×2 shifted for structures and 3×3 for energies, which are extrapolated from a Gaussian smearing of 0.2 eV. Each energy had a search for lower electronic states. rev-vdW-DF2's also tested for a magnet, and the other methods have spin only where it found one. Wavenumbers are with the slab held still, so by the reduced mass the stretch of a bond to one of its atoms is too low, by up to about half where that atom is much the lighter. Reactants and products are each at their lowest found, and apart, from runs that aren't among those timed here. Atoms count as bonded within 1.22 times the sum of their covalent radii plus 0.1 Å, and hollows of different stacking aren't told apart.", "search": "The learned potential PET-MAD began 18 scans and 40 guesses with the bonds half made, and refined the lowest, which it also tried at 24 other places. Another learned potential climbed from 32 copies of the lowest tops. DFT tried 4 of the lowest paths, and a lower one may exist. Moves between sites and conformers are taken to be faster than the step. One calculator jumped between all these structures, which is the likely cause of any warning on its trajectory's energy.", "known_errors": ["Against 15 barriers of small molecules on Ru, Rh, Ir and NiAl, derived from measurements (three are those of functionals that match molecular beams, one of them RPBE), the mean absolute error was 0.41 eV (46% of the mean size) in rev-vdW-DF2, 0.50 (55%) in r²SCAN+rVV10, 0.35 (39%) in optB88-vdW and 0.16 (18%) in RPBE. On average rev-vdW-DF2 put the 7 from the gas 0.56 eV (77%) too low, the 5 splittings on the surface 0.29 eV (31%) too low and the 3 recombinations 0.28 eV (22%) too high. In rev-vdW-DF2, 29 differences between them of over 0.2 eV (0.87 on average) were 58% off, and 86% had the right sign. So rev-vdW-DF2 missed our pass mark (0.2 eV and 25%, with differences under 50% off and 85% right in sign). RPBE met it. Trends between faces are barely tested. No measured case had a halogen, a precursor or a large ligand, or was on Mo or a silicide.", "No measured case had B, Si, P, a bare cluster or a C–C scission, and the error in an energy of formation grows with each atom.", "A random 162 steps were searched again on PET-MAD alone, about three times as hard and from another seed. In rev-vdW-DF2 its top was over 0.1 eV lower (about 14% of a typical barrier) in 24, and that much higher in 11. Only 10 of the lower ones were converged saddles that lead to the products, and those were at most 0.5 eV lower.", "As a test of the program alone, VASP made r²SCAN+rVV10 single points on the same structures for 1099 steps of smaller fragments without spin. Its barriers differed from our DFT code's by a mean 0.004 eV (0.6% of their mean size), and by at most 0.03."], "outcome": "The top is a saddle that was converged on DFT's forces, with a negative curvature along its mode. DFT relaxations from its two sides gave the structures before and after it. Those could stop at 0.05 eV/Å, so either may be a shelf and no true minimum.", "reaction_energy_eV": {"rev-vdW-DF2": -0.6, "r²SCAN+rVV10": -0.78, "optB88-vdW": -0.54, "RPBE": -0.62, "range": "0.24 eV, 38% of their mean size (0.24 eV without RPBE)", "signs": "agree"}, "in_rev-vdW-DF2": {"apart": {"C2*": "C to 1 Mo and 2 Si; C to 1 Mo and 1 Si", "C*": "C to 2 Mo and 3 Si"}, "along_the_path": {"before": {"eV_against_the_top_on_the_structures_mesh": -1.69, "parting_C1–C2_Å": 1.45, "bonded": "C to 1 Mo and 2 Si (×2)"}, "top": {"eV_against_the_top_on_the_structures_mesh": 0.0, "parting_C1–C2_Å": 2.28, "bonded": "C to 1 Mo and 3 Si; C to 1 Mo and 2 Si"}, "after": {"eV_against_the_top_on_the_structures_mesh": -0.25, "parting_C1–C2_Å": 2.92, "bonded": "C to 1 Mo and 3 Si; C to 2 Mo and 2 Si"}}, "at_the_top": {"bonds_to_the_slab_Å": {"C1–Si(s)": [1.88, 1.89, 2.34], "C1–Mo(s)": [2.32], "C2–Si(s)": [1.85, 2.09], "C2–Mo(s)": [2.03]}, "bader_charge_e": -3.25, "bader_charges_e": {"C1": -1.77, "C2": -1.47}, "work_function_eV": {"clean": 5.07, "with_it": 5.02}, "d_band_centre_of_the_bonded_atoms_when_clean_eV": -0.28, "largest_move_of_a_slab_atom_Å": 1.09, "wavenumbers_cm-1": "308i 189 242 429 616 734", "structure_Å": "C1 0.00 0.00 0.04; C2 1.65 1.53 -0.28; Mo(s) 0.28 1.42 -1.78; Si(s) 1.20 -0.97 -1.03; Si(s) -1.79 0.18 -0.55; Si(s) -0.81 -2.19 0.01; Si(s) 1.25 3.57 -0.54; Si(s) 3.22 1.30 0.67"}}, "notes_on_the_results": {"doubts": ["The top moves an atom of the slab by 1.09 Å, so it doesn't simply lie on the face as that was cut."]}, "run_times": ["a search for a fragment's poses with the learned potential PET-MAD (62 atoms): 116 s on 16 vCPUs (Intel Xeon).", "a search for a step's saddles with the learned potential PET-MAD (62 atoms): 272 s on 16 vCPUs (AMD EPYC).", "rev-vdW-DF2 search for a saddle and its ends in our DFT code, with the learned potential PET-MAD choosing the steps, 2 runs (62 atoms): 560 to 1,373 s each on 16 vCPUs (Intel Xeon).", "rev-vdW-DF2 relaxation of a slab in our DFT code (60 atoms): 35 s on 16 vCPUs (Intel Xeon).", "rev-vdW-DF2 single point on a slab in our DFT code, with a search for lower electronic states, 3 runs (60 to 62 atoms): 14 to 332 s each on 16 vCPUs (AMD EPYC, Intel Xeon).", "r²SCAN+rVV10 single point on a slab in our DFT code, with a search for lower electronic states, 2 runs (60 to 62 atoms): 54 to 76 s each on 16 vCPUs (AMD EPYC).", "optB88-vdW single point on a slab in our DFT code, with a search for lower electronic states, 2 runs (60 to 62 atoms): 24 to 62 s each on 16 vCPUs (AMD EPYC, Intel Xeon).", "RPBE single point on a slab in our DFT code, with a search for lower electronic states, 2 runs (60 to 62 atoms): 12 to 13 s each on 16 vCPUs (AMD EPYC, Intel Xeon).", "searches for saddles and their ends with a learned potential, and not DFT (62 atoms): 25 s on one shared H100.", "rev-vdW-DF2 force constants of an adsorbate by finite differences in our DFT code (62 atoms): 138 s on 16 vCPUs (Intel Xeon)."]}